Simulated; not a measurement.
{"formula": "LaPd2Cu3", "space_group": "P6/mmm", "property": "electric field gradients and quadrupole couplings", "method": {"name": "r²SCAN", "program": "our DFT code", "known_error": "In our tests on 74 crystals, 83 quadrupole couplings of various elements lay typically 10% from the measured ones, and within 25% four times in five, though small ones can be far off."}, "notes": ["The gradients are for atoms at rest. Vzz is the tensor's principal value of largest size. A coupling is the size of eQVzz/h, for the isotope's tabulated quadrupole moment Q (Stone, IAEA, INDC(NDS)-0833, 2021).", "The gradient at Pd is what is left of large parts that cancel. In our repeats of gradients over 0.3 × 10²¹ V/m² that passed our other checks, our DFT code's and VASP's sizes differed by over a quarter at 3 of 36 sites of Pd and 12 of 55 of Pt."], "caution": "Some of these results are doubtful; see the notes after them.", "structure": {"cell": {"a": 5.187, "c": 4.282}, "sites": [["La", "1a", 0, 0, 0], ["Pd", "2c", "1/3", "2/3", 0], ["Cu", "3g", 0.5, 0, 0.5]], "relaxed_in": "r²SCAN", "starting_structure": "a calculated one from the Open Quantum Materials Database"}, "values": {"sites": {"La": {"Vzz_1e21_V_per_m2": 13.2, "asymmetry": 0.0, "isotope": "139La", "quadrupole_coupling_size_MHz": 65.8, "highest_NQR_line_MHz": 14.1}, "Pd": {"Vzz_1e21_V_per_m2": -8.59, "asymmetry": 0.0, "isotope": "105Pd", "quadrupole_coupling_size_MHz": 137, "highest_NQR_line_MHz": 41.1}, "Cu": {"Vzz_1e21_V_per_m2": 5.29, "asymmetry": 0.52, "Vzz_axis": "at right angles to c", "isotope": "63Cu", "quadrupole_coupling_size_MHz": 28.1, "highest_NQR_line_MHz": 14.7}}}, "ground_state": {"method": "r²SCAN", "program": "our DFT code", "energy_above_hull_meV_per_atom": 21, "magnetic_order": "none"}, "notes_on_the_results": {"notes": ["By Löwdin's projections, Cu's d orbitals hold 9.75 electrons, and dxy + dx²−y² − (dxz + dyz)/2 − dz² is −0.02, with z along the axis of Vzz. These counts move charge from anions to cations, so they compare only between sites with like neighbours, and to about 0.03 electron. A positive imbalance makes Vzz more positive, but uneven p orbitals, which aren't counted, often outweigh it.", "At La and Pd, a coarser mesh of k-points may change the gradient by up to a quarter, or by 0.04 × 10²¹ V/m² where it is small.", "The remaining notes are on the crystal's structure and ground state.", "The crystal lies 21 meV per atom above another structure of this formula, one built by analogy with a form of LaCu₃Al₂, in space group Cmmm."]}, "run_times": {"this_property": ["Our DFT code, r²SCAN single point with electric field gradients, 2 runs (6 atoms): 29 s (2,160 k-points) and 50 s (4,864 k-points) on 4 vCPUs (Intel Xeon).", "Our DFT code, r²SCAN single point (6 atoms, 1,200 k-points): 25 s on 4 vCPUs (Intel Xeon).", "Together these used 6.9 vCPU-minutes."]}}